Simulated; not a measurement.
{"material": "amorphous Ge₁₆As₁₁Se₇₃", "nominal_atomic_percent": {"As": 11.0, "Ge": 16.0, "Se": 73.0}, "how_its_cells_were_made": "A learned potential (a NEP) cooled 6 melts of about 100 atoms (starting temperature 1200 K) at 0.7 K/ps, under 0.3 GPa, and another, PET-MAD, annealed them. VASP, in r²SCAN+rVV10 without spin, then relaxed each glass's atoms and volume at 0 K. The melts were cooled under a load, which was chosen to bring six trial glasses near their measured densities. So fast a quench leaves more disorder than a real glass has, and the composition may really crystallise or unmix.", "cell": "Number 5 of 6. One cell's values scatter about the glass's.", "atoms_in_the_cell": {"As": 10, "Ge": 16, "Se": 72}, "structure": {"method": "A learned potential's quench, last relaxed in r²SCAN+rVV10 by our DFT code.", "cubic_cell_side_angstrom": 14.413, "positions_angstrom": {"As": [[0.21, 4.59, 13.3], [6.82, 7.58, 2.19], [11.64, 13.22, 13.98], [0.04, 5.8, 5.91], [3.78, 6.21, 2.85], [9.04, 0.13, 7.01], [11.14, 10.44, 6.3], [2.46, 13.41, 0.82], [2.05, 10.38, 2.69], [6.03, 10.01, 8.41]], "Ge": [[1.14, 0.48, 8.51], [2.0, 7.26, 0.33], [6.41, 10.18, 11.75], [5.11, 1.16, 14.02], [4.28, 1.8, 7.51], [5.06, 7.26, 10.03], [9.42, 5.5, 0.66], [11.86, 14.24, 8.46], [13.37, 8.42, 8.03], [7.29, 2.42, 1.13], [11.43, 5.5, 12.25], [5.67, 4.41, 9.09], [0.04, 11.61, 8.7], [9.8, 10.31, 12.65], [8.53, 10.42, 4.3], [12.0, 3.39, 4.75]], "Se": [[3.79, 5.28, 10.29], [3.68, 0.24, 5.83], [5.4, 11.6, 10.17], [11.8, 1.76, 3.03], [10.63, 3.47, 6.69], [12.26, 12.13, 9.44], [3.76, 12.59, 13.27], [12.47, 11.68, 3.34], [11.91, 5.38, 3.46], [13.58, 1.64, 14.37], [11.93, 9.24, 12.47], [0.36, 9.48, 9.61], [9.93, 12.66, 12.38], [5.6, 11.39, 6.49], [11.29, 14.14, 6.18], [2.54, 2.28, 9.05], [6.3, 0.28, 3.99], [0.41, 6.82, 2.11], [5.13, 3.9, 6.84], [12.41, 10.27, 1.36], [13.19, 4.17, 11.41], [9.08, 6.85, 2.58], [3.48, 1.08, 1.34], [5.89, 3.39, 13.86], [1.05, 6.79, 12.6], [7.16, 0.19, 0.34], [5.16, 8.2, 12.19], [9.37, 4.37, 11.89], [8.68, 2.39, 6.11], [6.34, 2.54, 3.36], [2.6, 4.32, 3.82], [14.14, 3.41, 5.85], [9.52, 3.18, 1.16], [3.26, 11.07, 6.12], [2.98, 9.25, 4.67], [1.99, 3.18, 12.5], [8.47, 9.7, 0.14], [1.33, 0.17, 6.14], [6.35, 2.41, 10.26], [4.07, 8.62, 8.36], [13.87, 0.7, 3.7], [8.62, 14.11, 3.88], [11.4, 7.53, 10.98], [11.71, 5.94, 0.15], [0.26, 11.56, 6.29], [3.63, 12.17, 2.56], [8.47, 12.15, 2.61], [4.21, 0.16, 12.08], [10.62, 9.28, 4.2], [8.52, 9.65, 10.77], [0.9, 1.05, 12.9], [8.72, 11.08, 6.55], [7.12, 6.27, 9.29], [3.08, 9.37, 0.7], [11.0, 8.72, 8.01], [13.66, 12.46, 12.89], [9.83, 0.65, 9.28], [0.85, 4.52, 2.26], [13.48, 1.43, 9.07], [11.68, 1.07, 13.12], [3.75, 5.69, 0.52], [8.18, 6.0, 13.1], [14.31, 10.86, 0.18], [6.61, 9.02, 4.12], [6.64, 11.1, 13.95], [6.03, 5.61, 3.36], [14.04, 13.25, 2.37], [12.19, 6.55, 5.46], [1.78, 12.91, 9.63], [14.03, 6.16, 8.29], [13.79, 9.39, 5.84], [6.08, 0.72, 8.64]]}}, "density": {"method": "The volume that VASP's r²SCAN+rVV10 gave after the learned potential's quench.", "known_error": "It was about 4% under the measured density in 32 chalcogenide glasses and films.", "g_per_cm3": 4.21}, "thermal_conductivity": {"method": "Calculated by the harmonic theory of Allen and Feldman, in r²SCAN+rVV10 without spin, by our plane-wave PAW DFT code. That relaxed the cell's atoms again at its volume, to 0.003 eV/Å, and found its force constants by perturbation theory, at 300 eV and Γ. They were interpolated to 4×4×4 wavevectors, with the long-ranged forces of the Born charges. A mode's diffusivity sums its couplings to the others by the heat flux, and we gave that sum's delta function a Gaussian's standard deviation of 0.39 meV, which is four spacings of the lower half of the modes. The modes have Bose–Einstein statistics, and the structure is frozen at every temperature. Anharmonicity, the long free paths of sound waves, any electrons' heat and a film's interfaces are left out.", "known_error": "It usually reads low, and it failed its check on changes. For about 35 chalcogenide glasses and films at room temperature, it gave a median of about 0.75 of the measured value, and 0.6 to 1.15 for eight in ten. Most bulk selenides read about 0.7, as did Ge₂Sb₂Te₅, the best-measured film, while one laboratory's films and two Te-rich glasses mostly read high. It followed the changes among bulk Ge–Ga–Se glasses, but among like tellurides it did worse than assuming none. Other temperatures are unchecked, and many such glasses soften or crystallise below 600 K.", "at_300_k_w_per_m_k": 0.126, "along_x_y_and_z_at_300_k_w_per_m_k": [0.136, 0.158, 0.0839], "by_temperature_w_per_m_k": {"100 K": 0.113, "150 K": 0.12, "200 K": 0.124, "250 K": 0.125, "300 K": 0.126, "400 K": 0.127, "500 K": 0.128, "600 K": 0.128}}, "dielectric_response": {"method": "Perturbation theory in r²SCAN+rVV10 by our DFT code, on one shifted k-point, with the ions' part from the harmonic modes at Γ. One soft mode can dominate that part in a cell.", "known_error": "These weren't checked against measurements, and defect levels in a quenched cell's gap can inflate them. In 99 chalcogenide cells the electronic constant was a median 6% above that of a method in VASP, and the static one 9%. In this cell, the program warned that the k-points may be too few for this response.", "electronic_dielectric_constant": 6.8, "static_dielectric_constant": 8.82, "mean_born_charges_e": {"As": 1.79, "Ge": 2.34, "Se": -0.77}}, "run_times": ["r²SCAN+rVV10 relaxation, perturbation theory with a field and Allen–Feldman sums in our DFT code (98 atoms): 1,086 s on 16 vCPUs (AMD EPYC)."]}